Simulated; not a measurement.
{"formula": "Ca3Pd4Sn4", "space_group": "Immm", "property": "plasma frequency and Fermi velocity", "method": {"name": "r²SCAN", "program": "The DFT code and BoltzTraP2 26.3.1", "known_error": "In our tests on 28 metals, its plasma frequencies missed the measured ones by 13% in the median and were mostly too high, most of all in the magnets Fe and FeSn, at 1.7 and 2.6 times the measured."}, "notes": ["BoltzTraP2 interpolated the bands from 2568 irreducible k-points. The sums over the Fermi surface are at 300 K, without spin–orbit coupling. The plasma frequency is Drude's, unscreened. All electrons are taken to have one mean free path λ, which isn't calculated. Correlations that make electrons heavier are left out."], "structure": {"cell": {"a": 4.013, "b": 4.656, "c": 27.272}, "sites": [["Ca", "2a", 0, 0, 0], ["Ca", "4j", 0.5, 0, 0.3535], ["Pd", "4i", 0, 0, 0.2567], ["Pd", "4j", 0.5, 0, 0.0971], ["Sn", "4i", 0, 0, 0.4477], ["Sn", "4j", 0.5, 0, 0.1936]], "relaxed_in": "r²SCAN", "starting_structure": "a calculated one from the Alexandria database"}, "values": {"plasma_frequency_eV": 4.55, "rms_fermi_velocity_1e5_m_per_s": 6.32, "resistivity_times_mean_free_path_1e-16_ohm_m2": 15.6, "lowest_plasma_frequency_eV": 3.01, "highest_plasma_frequency_eV": 5.47, "resistivity_times_mean_free_path_along_best_axis_1e-16_ohm_m2": 11.8, "resistivity_times_mean_free_path_along_worst_axis_1e-16_ohm_m2": 33.8}, "ground_state": {"method": "r²SCAN", "program": "dft", "energy_above_hull_meV_per_atom": 69, "magnetic_order": "none"}, "notes_on_the_results": {"notes": ["The plasma frequency is 5.47 eV along a, 4.80 along b and 3.01 along c, with a root mean square of 4.55.", "The resistivity times λ is 11.8 × 10⁻¹⁶ Ω m² along a, 12.9 along b and 33.8 along c, with a harmonic mean of 15.6."]}, "run_times": {"this_property": ["r²SCAN single point with band energies, 11 runs (11 atoms, 200 k-points): from 9 s (bands at 67 k-points) to 47 s (bands at 1,056 k-points) on 16 vCPUs, summing to 5.2 min.", "BoltzTraP2, band interpolation and Boltzmann transport, 5 runs (11 atoms): from 5 s (10 bands, 67 irreducible k-points) to 44 s (10 bands, 2,568 irreducible k-points) on 4 vCPUs (AMD EPYC), summing to 74 s.", "Together these used 88 vCPU-minutes."]}}